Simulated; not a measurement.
{"formula": "ScRu4Ga3", "space_group": "Pmmm", "property": "magnetic ground state among collinear orders", "method": {"name": "r²SCAN", "program": "dft", "known_error": "On metals with no moment on V to Ni or in an f shell in our tests, it told rightly whether a magnet has a net moment or is an antiferromagnet in 4 of 7, gave moments to 7 of 18 that have no magnetic order, and made weak magnets' moments several times too large. Its competing phases and elements may have used one too. Put on one zero, their energies agreed within 0.13 meV per atom in nine of ten, but about one magnetic run in fifty ended in another state."}, "notes": ["The moments are spins alone, and a site's is that within a sphere whose radius is about 0.4 of its atom's shortest bond.", "A label such as Ru1 counts that element's sites, in the structure's order.", "r²SCAN can give a metal moments that are too large, or that the real one lacks, and can choose the wrong order."], "caution": "Some of these results are doubtful; see the notes after them.", "structure": {"cell": {"a": 3.098, "b": 4.26, "c": 8.578}, "sites": [["Sc", "1a", 0, 0, 0], ["Ru", "1f", 0.5, 0.5, 0], ["Ru", "1h", 0.5, 0.5, 0.5], ["Ru", "2s", 0.5, 0, 0.2654], ["Ga", "1c", 0, 0, 0.5], ["Ga", "2r", 0, 0.5, 0.2462]], "relaxed_in": "r²SCAN", "starting_structure": "a calculated one from the Alexandria database"}, "values": {"magnetic_order": "ferromagnetic", "kind_of_order_is_decided_in_this_method": false, "net_moment_μB_per_formula_unit": 1.1, "magnetisation_T": 0.11, "site_moments_μB": {"Ru1": 0.11, "Ru2": 0.54, "Ru3": 0.23}, "spin_polarisation_at_fermi_level_percent": -31, "list_of_orders": [{"order": "parallel spins", "energy_meV_per_magnetic_atom": 0}, {"order": "spins opposed in none of the Ru2–Ru2 pairs at 3.10 Å and all of the Ru3–Ru3 pairs at 4.55 Å", "energy_meV_per_magnetic_atom": 1.7}, {"order": "spins opposed in all of the Ru2–Ru2 pairs at 3.10 Å (0.3 μB on only 1/3 of the Ru)", "energy_meV_per_magnetic_atom": 30}]}, "ground_state": {"method": "r²SCAN", "program": "dft", "energy_above_hull_meV_per_atom": 25}, "notes_on_the_results": {"notes": ["By their coarse meshes of k-points, the list's energies can be several meV off.", "The polarisation is averaged over about 0.1 eV, and is negative since it favours the minority spin.", "The magnetic order is undecided, since the lowest states are too close to rank with confidence. One of them has opposed spins and no net moment, and the values are for another.", "This is the lowest state found from 19 collinear starts. The list's distances and energies, per magnetic atom, are from rougher runs with fewer k-points, on the structure relaxed from parallel spins. With the full k-points, and relaxed only where that promised a gain, the best other state lies 3.9 meV per magnetic atom higher. The list leaves out further states, from +31 up. The atoms that count as magnetic here are 1/4 of the Ru.", "The ground state leaves out spin–orbit coupling, which is strong on Ru, and can change or remove the moments, and with them the order and any gap."]}}